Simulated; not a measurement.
{"formula": "ScAgSi", "space_group": "Pnma", "property": "relaxed structure and formation energy", "method": {"name": "r²SCAN", "program": "dft", "known_error": "On alloys and other crystals with few anions or none in our tests, it missed measured formation enthalpies by 0.05 eV per atom and volumes by 1.5% on average. Its competing phases and elements may have used any of our builds. Put on one zero, their energies agreed within 0.13 meV per atom in nine of ten, but about one magnetic run in fifty ended in another state."}, "notes": ["A learned potential took the relaxation's first steps, and DFT finished it. No distortion of lower symmetry was looked for, except any that an order of spins or orbitals brings, so the crystal may be unstable against one.", "The hull is built from a list of measured and predicted phases of these elements, in the same method. Most of those were relaxed by a learned potential and then loosely by DFT, which in a few left the potential's cell as it was.", "In our tests the cohesive energies of 22 transition metals missed by 0.4 eV per atom on average, and a compound carries its elements' errors in proportion.", "The states at the Fermi level are averaged over about 0.1 eV.", "The formation energy is relative to hcp Sc (ferromagnetic in r²SCAN, unlike the real metal; the moments lower that metal by about 40 meV per Sc atom), fcc Ag and diamond Si."], "values": {"formation_energy_eV_per_atom": -0.551, "energy_above_hull_meV_per_atom": 29, "cohesive_energy_eV_per_atom": 4.41, "band_gap_eV": 0.0, "states_at_fermi_level_per_eV_per_atom": 0.12, "unenhanced_sommerfeld_coefficient_mJ_per_K2_per_mol_of_atoms": 0.29, "density_g_per_cm3": 5.66, "volume_Å3_per_atom": 17.69, "magnetic_order": "none", "dimensions_of_bonding": 3, "is_polar": false, "nearest_neighbours_Å": {"Ag–Si": 2.55, "Sc–Si": 2.78}, "neighbours": {"Sc": "5 Si (2 at 2.78, 1 at 2.81 and 2 at 2.93 Å), 6 Ag at 3.04 to 3.21 Å and 4 Sc (2 at 3.47 and 2 at 3.56 Å)", "Ag": "4 Si (1 at 2.55, 2 at 2.59 and 1 at 2.73 Å), 2 Ag at 2.92 Å and 6 Sc at 3.04 to 3.21 Å [distorted cuboctahedron]", "Si": "4 Ag (1 at 2.55, 2 at 2.59 and 1 at 2.73 Å) and 5 Sc (2 at 2.78, 1 at 2.81 and 2 at 2.93 Å)"}, "shortest_distances_of_other_pairs_Å": {"Si–Si": 3.89}, "lowest_mixture_of_other_formulas": [{"formula": "ScSi", "space_group": "Cmcm", "share_of_atoms": 0.667, "formation_energy_eV_per_atom": -0.87, "structure_is_from": "the Materials Project"}, {"formula": "Ag", "share_of_atoms": 0.333}], "energy_above_that_mixture_meV_per_atom": 29}, "structure": {"cell": {"a": 6.772, "b": 4.024, "c": 7.791}, "sites": [["Sc", "4c", 0.0296, 0.25, 0.1798], ["Ag", "4c", 0.142, 0.25, 0.5577], ["Si", "4c", 0.2466, 0.25, 0.8728]], "relaxed_in": "r²SCAN", "before_relaxation": {"source": "a calculated one, made by putting other elements into a structure from the Materials Project or the Crystallography Open Database and relaxing it with the learned potential PET-OMat", "space_group": "Pnma", "cell": {"a": 6.783, "b": 4.047, "c": 7.843}, "sites": [["Sc", "4c", 0.0297, 0.25, 0.1798], ["Ag", "4c", 0.1435, 0.25, 0.5589], ["Si", "4c", 0.2466, 0.25, 0.8735]]}}, "notes_on_the_results": {"notes": ["Another structure of this formula, one built by analogy with a form of ScAgGe, in space group P-62m, lies 14 meV per atom below the crystal. That structure has a formation energy of −0.565 eV per atom and 17.6 Å³ per atom, and is listed with 9 atoms in its primitive cell. On its own mesh of k-points, that structure's gap is zero in r²SCAN.", "The relaxed crystal is itself among the listed phases, one built by analogy with a form of ScCuSi.", "No lower state came from starting with parallel spins.", "It has no gap, as the valence and conduction bands overlap, by at least 0.22 eV."]}, "run_times": {"relaxation_and_ground_state": ["The learned potential PET-MAD, first guess at the structure, which DFT may not use (12 atoms): 13 s on 4 vCPUs (AMD EPYC).", "r²SCAN single point, 4 runs (12 atoms): from 11 s (54 k-points, spin-polarised) to 18 s (168 k-points, spin-polarised, light settings) on 4 vCPUs (AMD EPYC), summing to 57 s.", "r²SCAN single point (12 atoms, 420 k-points): 10 s on 16 vCPUs (AMD EPYC).", "r²SCAN relaxation (12 atoms, 200 k-points, 5 steps): 12 s on 16 vCPUs (Intel Xeon).", "r²SCAN single point with band energies, 2 runs (12 atoms, 224 k-points): 11 s (bands at 198 k-points) and 22 s (bands at 602 k-points) on 16 vCPUs (AMD EPYC).", "r²SCAN single point with band energies, 2 runs (12 atoms, 224 k-points): 17 s (bands at 7 k-points) and 18 s (bands at 31 k-points) on 4 vCPUs (AMD EPYC).", "Together these used 22 vCPU-minutes."]}}